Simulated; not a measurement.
{"film": "amorphous Hf₂Si₂O₅N₂", "gas": "N₂", "method": "Plane-wave PAW DFT in VASP 6.6.1, at Γ, in fixed periodic cells with one neutral molecule or atom of the gas. The learned potential PET-MAD-S 1.6, with D3, proposed the sites and paths, and chose the optimiser's steps. Any structure here was then relaxed on r²SCAN+rVV10's own forces, with a cutoff of 400 eV and VASP's standard PAW datasets for most non-metals. Those settings also gave the vibrations, and leave multiple bonds such as N₂'s about 1% too long. Energies are single points at those structures, with more accurate datasets and a cutoff of 600 eV, in r²SCAN+rVV10, rev-vdW-DF2, PBE0-D3(BJ) and r²SCAN. The last lacks long-range dispersion, and any of them may prefer another site or path than the first's. Spin is assumed to be absent. Energies have no zero-point or thermal term, unless they say so.", "cells": "The film is modelled by 6 periodic cells, with no surface, which were chosen from 12 for a low energy, a wide gap and few dangling bonds. First the learned potential PET-MAD-S 1.6 quenched them from the melt at a median of about 70 K/ps, with springs to keep hot anions from pairing. r²SCAN, in an earlier build of our DFT code, then aged each by keeping whichever of over 100 local disturbances lowered it, and r²SCAN+rVV10 relaxed it to zero stress. This case tried 5 of them, with their atoms relaxed again in VASP.", "check_against_measurements": "This case has no verdict of its own. r²SCAN+rVV10's medians, with zero-point energy, were compared with measurements by marks that were set beforehand. Plain, melt-quenched amorphous SiO₂ passes, against silica glass. For He, Ne, H₂, O₂, Ar and N₂ the barriers to diffusion are off by 0.11 eV (14%) on average, and the permeabilities, at 200 to 1,000 °C, by a factor of 5. With Kr too, the permeabilities' activation energies are off by 0.16 eV (19%). Ar's barriers are too high, and O₂'s and N₂'s too low. SiO₂ of ordinary density that was built by bond switching is too open: its permeabilities are about 30 times too high, and their activation energies just miss their mark of 25%. A looser set of four barriers to diffusion, whose real films may differ from these cells, is off by 44%, and misses its mark of 35%. He's in amorphous ZrSiO₄ is within 1%, and water's is too low by under 10% in SiO₂ and by about a quarter in porous SiCOH, but H₂'s in hydrogenated carbon is six times too high. Against membranes that probably have pores or defects, with no mark, the activation energies of He and H₂ in SiC:H are six to eight times too high, and in the most methylated SiCOH, He's is about 20% too high and CO₂'s a third of the measured one. So a deposited film may pass a gas far more easily than these cells do.", "known_errors": "These are of the barrier to permeation in r²SCAN+rVV10, with percentages of the values' mean size. A case's cells scatter by 0.42 eV (37%) on average, as a standard deviation, so a median of five is itself rough. In cells of 22 films, nearly all of light elements, eight k-points or single points in a second code (our DFT code) each moved it by under 0.01 eV (under 1%) on average. Relaxing at the final settings moved it by 0.02 eV (1%), mostly through one cell that fell by a fifth. In the learned potential, eight copies of the cell with one molecule lowered it by 0.04 eV (3%) on average, and by up to 0.12 eV, in the 20 that converged. A harder search from another seed gave the same value, to 0.03 eV, in 24 of 28 cells, a lower one in two, a higher one in one, and no path in one. ", "film_alone": {"atoms_in_a_cell": {"Hf": 20, "N": 20, "O": 50, "Si": 20}, "density_g_per_cm3": 6.2, "median_gap_at_Γ_eV": {"r²SCAN+rVV10": 3.24, "rev-vdW-DF2": 2.83, "PBE0-D3(BJ)": 5.04, "r²SCAN": 3.29}}, "definitions": "A cell's path is the lowest that was found on which the gas can go on without end, in any one direction, through the periodic film. A window is a narrow place between two voids, and a top is a maximum of the energy along a path. The barrier to permeation is the highest top's energy minus the free gas's, and is negative where the whole path lies below that. The barrier to diffusion is that top's energy minus the cell's lowest site's, for a gas that has come to equilibrium among the sites. The gas has to stay whole, with no new covalent bond, though it may bind to a metal's ion, and H₂O, NH₃, HF and H₂ to any cation. Nothing here includes pinholes, cracks, grain boundaries, pores wider than a cell or transport after a reaction, any of which can carry far more in a real film. The potential searched the windows, dropping any hop in which the gas reacts, and it alone shows that a path joins up. DFT converged those of its tops that could be the highest, and their rivals, and then relaxed to both sides of the highest. A ring is a loop of the film's bonds at that top. The gas is followed in straight lines from the top to the minima on both sides, and may cross the smallest ring well before or after the top, which counts only if that ring is still whole. A larger ring is also named if one was found around the gas at the top. A top's lowest vibration is taken for the one along the path, and is left out. The gas's vibrations are harmonic, with the film held. One whose force constant is negative or under 0.05 eV/Å² is listed as soft, and is raised to that wherever it's used. The film's strain energy is that of its atoms as they stand, with the gas taken away, minus the relaxed film's. Two of the film's atoms count as bonded up to 0.33 Å beyond their covalent radii's sum, but not a metal to a metal, Si or Ge, nor two cations that only share an edge. A bond is listed as broken or made only if their distance also changes by more than 0.5 Å.", "cells_with_a_value": 5, "doubts": ["Some of these results are doubtful; see the notes after them."], "median_barrier_to_permeation_eV": {"r²SCAN+rVV10": 2.65, "rev-vdW-DF2": 2.81, "PBE0-D3(BJ)": 2.99, "r²SCAN": 3.0}, "methods_with_dispersion_agree_on_that": {"on_the_sign": true, "spread_eV": 0.34, "as_a_percent_of_r²SCAN+rVV10's": 13}, "median_barrier_to_diffusion_eV": {"r²SCAN+rVV10": 2.64, "rev-vdW-DF2": 2.63, "PBE0-D3(BJ)": 2.85, "r²SCAN": 2.66}, "r²SCAN+rVV10's_medians_with_the_gas's_zero-point_energy_eV": {"permeation": 2.72, "diffusion": 2.63}, "rough_permeability": {"about": "By transition-state theory at each cell's highest top alone: (kT/h) × (q_top/q_gas) × exp(−E/kT) × L²/(3V) ÷ RT. E is the barrier to permeation with no zero-point energy, L the path's repeat and V the cell's volume. q_top is the partition function of the gas's vibrations there, less the lowest, and q_gas the free ideal gas's in a unit volume, both from the bottoms of their wells. Every method takes r²SCAN+rVV10's vibrations. For a dilute gas, the flux through a film is this times the difference in pressure, divided by the thickness. It leaves out other paths and tops, tunnelling, the film's own motion and any change in the film on heating. It's therefore uncertain by a power of ten at best, and by many where the barrier is high, the film is cold or the cells differ.", "median_log10_of_mol_per_m_s_Pa": {"25 °C": {"r²SCAN+rVV10": -61.6, "rev-vdW-DF2": -64.2, "PBE0-D3(BJ)": -67.0, "r²SCAN": -67.4}, "200 °C": {"r²SCAN+rVV10": -44.7, "rev-vdW-DF2": -46.3, "PBE0-D3(BJ)": -48.0, "r²SCAN": -48.4}, "400 °C": {"r²SCAN+rVV10": -36.1, "rev-vdW-DF2": -37.2, "PBE0-D3(BJ)": -38.4, "r²SCAN": -38.6}, "900 °C": {"r²SCAN+rVV10": -27.2, "rev-vdW-DF2": -27.9, "PBE0-D3(BJ)": -28.6, "r²SCAN": -28.7}}, "r²SCAN+rVV10's_in_each_cell": {"25 °C": [-83.0, -79.5, -59.1, -60.8, -61.6], "200 °C": [-58.1, -55.9, -43.1, -44.2, -44.7], "400 °C": [-45.4, -43.9, -34.9, -35.7, -36.1], "900 °C": [-32.6, -31.7, -26.5, -27.0, -27.2]}}, "by_cell": {"cell 1": {"search": "The potential tried 74 windows and relaxed 79 hops among 53 sites, in 48,308 force calls. The path repeats after 15.7 Å. DFT was run at 3 of its 12 tops, and at 5 of rival paths.", "highest_top": {"energy_above_the_free_gas_eV": {"r²SCAN+rVV10": 3.92, "rev-vdW-DF2": 3.99, "PBE0-D3(BJ)": 4.12, "r²SCAN": 4.27}, "r²SCAN+rVV10": {"it_is": "a converged saddle", "zero-point_energy_above_the_free_gas's_eV": 0.09, "gas's_wavenumbers_per_cm": [250, 330, 360, 540, 2400], "gas's_bonds_Å": [1.116], "nearest_contacts_Å": "N···Hf 2.11, N···N 2.22, N···Hf 2.25, N···O 2.31, N···O 2.42, N···O 2.45", "gas's_Bader_charge": -0.27, "from_its_centre_to_the_untouched_film's_nearest_atom_Å": 1.81, "film's_largest_move_Å": "Hf 1.40", "film's_strain_energy_eV": 2.51, "part_of_that_which_stays_once_the_film_is_relaxed_without_the_gas_eV": 0.31, "film's_bonds_changed": {"broken": {"Hf–N": 1, "Hf–O": 3}, "made": {"Hf–N": 1, "Hf–O": 1}}, "gas's_atoms_from_its_centre_Å": "N -0.22 -0.50 -0.11; N 0.22 0.50 0.11", "film's_atoms_within_4_Å_of_that_centre": "N 1.43 -1.93 -0.45; O -0.42 -0.36 -2.41; O -2.52 0.28 0.22; O -0.51 0.95 2.37; Hf 1.03 1.94 1.43; Hf -1.76 -1.55 -1.37; Si 1.52 -2.05 1.27; Hf 1.87 -0.61 -2.22; O 2.37 -0.67 1.69; O -0.85 2.71 -1.08; O 1.48 1.45 -2.22; N 0.09 -2.16 2.19; O -2.07 -2.30 0.58; O 2.48 2.05 0.12; Hf -0.63 1.62 -2.79; Hf -2.39 0.16 2.35; Si -0.96 -3.28 1.35; Si 2.38 2.56 -1.39; O 3.67 -0.74 -1.30"}}, "barrier_to_diffusion_eV": {"r²SCAN+rVV10": 3.05, "rev-vdW-DF2": 3.0, "PBE0-D3(BJ)": 3.13, "r²SCAN": 3.02}, "the_step_across_that_top_in_r²SCAN+rVV10": {"gas's_move_Å": 0.8, "film's_largest_move_Å": 1.8, "top_above_the_minima_on_its_two_sides,_at_the_relaxations'_settings_eV": [0.83, 0.23]}}, "cell 2": {"search": "The potential tried 72 windows and relaxed 80 hops among 46 sites, in 63,886 force calls. The path repeats after 11.5 Å. DFT was run at 3 of its 9 tops, and at 5 of rival paths. It found a dip beside the highest, and so searched on beyond that.", "highest_top": {"energy_above_the_free_gas_eV": {"r²SCAN+rVV10": 3.72, "rev-vdW-DF2": 3.76, "PBE0-D3(BJ)": 4.01, "r²SCAN": 4.09}, "r²SCAN+rVV10": {"it_is": "a converged saddle", "zero-point_energy_above_the_free_gas's_eV": 0.06, "gas's_wavenumbers_per_cm": [210, 300, 360, 380, 2300], "gas's_bonds_Å": [1.127], "nearest_contacts_Å": "N···O 2.35, N···Hf 2.38, N···O 2.43, N···Hf 2.44, N···O 2.45, N···O 2.50", "gas's_Bader_charge": -0.17, "from_its_centre_to_the_untouched_film's_nearest_atom_Å": 1.08, "film's_largest_move_Å": "O 1.66", "film's_strain_energy_eV": 3.14, "film's_bonds_changed": {"broken": {"Hf–O": 3}, "made": {"Hf–O": 3}}, "gas's_atoms_from_its_centre_Å": "N 0.48 -0.16 0.25; N -0.48 0.16 -0.25", "film's_atoms_within_4_Å_of_that_centre": "O 0.74 2.05 -0.91; Hf -0.47 -2.34 -0.26; O 0.35 -1.36 -1.99; O -0.19 0.52 2.49; O -1.37 -1.75 1.62; O -1.94 1.97 0.66; Hf 2.85 -0.31 0.26; O 2.15 1.40 1.61; Si 0.76 1.82 2.42; Si -1.44 -0.55 2.75; O 2.87 0.33 -1.53; Hf -0.80 3.25 -0.33; Hf 1.60 -0.10 -3.02; O -1.49 2.51 -2.07; O 0.22 3.18 1.68; O -2.80 0.33 2.52; Si -3.21 1.56 1.52; N 0.44 -3.76 1.15; O 2.93 -1.67 2.08; N -2.19 -3.29 -0.33"}}, "barrier_to_diffusion_eV": {"r²SCAN+rVV10": 4.29, "rev-vdW-DF2": 4.24, "PBE0-D3(BJ)": 4.54, "r²SCAN": 4.34}, "the_step_across_that_top_in_r²SCAN+rVV10": {"gas's_move_Å": 2.3, "film's_largest_move_Å": 1.8, "smallest_ring_found_that_the_gas_passes_through": "Hf₄Si₂NO₅", "top_above_the_minima_on_its_two_sides,_at_the_relaxations'_settings_eV": [3.82, 0.07]}}, "cell 3": {"search": "The potential tried 71 windows and relaxed 22 hops among 26 sites, in 20,043 force calls. The path repeats after 11.2 Å. DFT was run at 2 of its 5 tops, and at 0 of rival paths.", "highest_top": {"energy_above_the_free_gas_eV": {"r²SCAN+rVV10": 2.5, "rev-vdW-DF2": 2.61, "PBE0-D3(BJ)": 2.46, "r²SCAN": 2.85}, "r²SCAN+rVV10": {"it_is": "a converged saddle", "zero-point_energy_above_the_free_gas's_eV": 0.07, "gas's_wavenumbers_per_cm": [240, 290, 330, 350, 2460], "gas's_bonds_Å": [1.112], "nearest_contacts_Å": "N···O 2.32, N···O 2.35, N···N 2.50, N···N 2.55, N···O 2.79, N···N 2.80", "gas's_Bader_charge": -0.1, "from_its_centre_to_the_untouched_film's_nearest_atom_Å": 2.15, "film's_largest_move_Å": "N 0.32", "film's_strain_energy_eV": 0.7, "film's_bonds_changed": "none", "gas's_atoms_from_its_centre_Å": "N -0.49 -0.16 0.21; N 0.49 0.16 -0.21", "film's_atoms_within_4_Å_of_that_centre": "O -0.01 -0.80 -2.26; O 1.77 -0.86 1.48; N -0.79 2.29 -0.52; N -0.21 -2.69 0.34; N 0.46 1.66 2.16; Si -0.05 2.72 0.99; Si 1.25 -2.38 1.22; Si 1.38 0.31 2.60; Hf -0.93 -2.41 -1.66; O -2.96 0.47 -1.08; Si 0.23 2.61 -1.89; Si -2.52 1.96 -0.61; Si -1.83 -2.49 1.03; O -1.88 -1.47 2.23; Si 0.31 0.06 -3.57; N -2.82 -2.22 -0.35; O 1.87 2.52 -1.94; N -0.18 1.73 -3.31; Si -3.42 -1.04 -1.44; O 3.10 2.26 0.37; O 0.48 -0.29 3.82"}}, "barrier_to_diffusion_eV": {"r²SCAN+rVV10": 2.24, "rev-vdW-DF2": 2.19, "PBE0-D3(BJ)": 2.16, "r²SCAN": 2.25}, "the_step_across_that_top_in_r²SCAN+rVV10": {"gas's_move_Å": 4.3, "film's_largest_move_Å": 0.6, "smallest_ring_found_that_the_gas_passes_through": "HfSi₅N₄O₂", "top_above_the_minima_on_its_two_sides,_at_the_relaxations'_settings_eV": [1.66, 0.68]}}, "cell 4": {"search": "The potential tried 72 windows and relaxed 39 hops among 35 sites, in 30,008 force calls. The path repeats after 11.1 Å. DFT was run at 1 of its 5 tops, and at 1 of rival paths.", "highest_top": {"energy_above_the_free_gas_eV": {"r²SCAN+rVV10": 2.62, "rev-vdW-DF2": 2.61, "PBE0-D3(BJ)": 2.99, "r²SCAN": 2.98}, "r²SCAN+rVV10": {"it_is": "a converged saddle", "zero-point_energy_above_the_free_gas's_eV": 0.05, "gas's_wavenumbers_per_cm": [240, 300, 350, 370, 2130], "gas's_bonds_Å": [1.143], "nearest_contacts_Å": "N···N 2.34, N···N 2.35, N···Hf 2.44, N···Hf 2.50, N···O 2.51, N···O 2.55", "gas's_Bader_charge": -0.3, "from_its_centre_to_the_untouched_film's_nearest_atom_Å": 2.15, "film's_largest_move_Å": "N 0.35", "film's_strain_energy_eV": 0.75, "film's_bonds_changed": "none", "gas's_atoms_from_its_centre_Å": "N -0.02 -0.12 -0.56; N 0.02 0.12 0.56", "film's_atoms_within_4_Å_of_that_centre": "N 2.30 0.64 0.31; N 0.39 -2.40 -0.18; Hf 0.92 2.34 0.08; Hf -1.75 -1.87 -0.09; N -1.12 2.33 -0.45; Hf 2.37 -1.35 -0.15; O -2.07 -0.82 1.59; O -2.39 -0.02 -1.49; Si -2.46 1.52 -0.98; O 0.08 -1.50 3.31; O -3.41 1.38 0.37; O 0.06 3.37 1.58; O 1.44 3.06 -1.63; O -0.14 -1.07 -3.61; O -2.08 -2.32 -2.13; Si 3.25 1.23 1.55; Hf -2.03 2.95 1.35; O -1.10 1.51 -3.41; Hf -1.94 -0.47 -3.45"}}, "barrier_to_diffusion_eV": {"r²SCAN+rVV10": 2.58, "rev-vdW-DF2": 2.44, "PBE0-D3(BJ)": 2.85, "r²SCAN": 2.6}, "the_step_across_that_top_in_r²SCAN+rVV10": {"gas's_move_Å": 4.2, "film's_largest_move_Å": 0.3, "smallest_ring_found_that_the_gas_passes_through": "Hf₃SiN₃O", "top_above_the_minima_on_its_two_sides,_at_the_relaxations'_settings_eV": [1.79, 1.51]}}, "cell 5": {"search": "The potential tried 72 windows and relaxed 37 hops among 31 sites, in 33,685 force calls. The path repeats after 11.6 Å. DFT was run at 1 of its 3 tops, and at 3 of rival paths.", "highest_top": {"energy_above_the_free_gas_eV": {"r²SCAN+rVV10": 2.65, "rev-vdW-DF2": 2.81, "PBE0-D3(BJ)": 2.87, "r²SCAN": 3.0}, "r²SCAN+rVV10": {"it_is": "a converged saddle", "zero-point_energy_above_the_free_gas's_eV": 0.07, "gas's_wavenumbers_per_cm": [230, 340, 380, 390, 2270], "gas's_bonds_Å": [1.131], "nearest_contacts_Å": "N···O 2.28, N···O 2.29, N···Hf 2.47, N···Hf 2.49, N···O 2.54, N···O 2.56", "gas's_Bader_charge": -0.16, "from_its_centre_to_the_untouched_film's_nearest_atom_Å": 1.79, "film's_largest_move_Å": "O 0.64", "film's_strain_energy_eV": 0.95, "film's_bonds_changed": "none", "gas's_atoms_from_its_centre_Å": "N 0.11 0.09 0.55; N -0.11 -0.09 -0.55", "film's_atoms_within_4_Å_of_that_centre": "O 1.63 -1.58 0.84; O -2.38 -0.39 -0.30; Hf -0.39 2.41 -0.22; O 1.53 1.86 -0.72; Hf 2.55 0.07 0.12; O -0.90 -2.55 0.49; Si 0.70 -2.73 0.14; Si -2.19 -1.61 0.78; O -1.13 2.00 1.68; O -1.82 -0.84 2.20; O 0.74 -2.48 -1.51; N -1.22 1.56 -2.26; O 2.78 1.34 1.67; Si -3.25 -0.15 -1.64; N 0.67 3.64 1.25; N 3.40 -1.56 -1.30; O -2.71 2.91 -0.37"}}, "barrier_to_diffusion_eV": {"r²SCAN+rVV10": 2.64, "rev-vdW-DF2": 2.63, "PBE0-D3(BJ)": 2.72, "r²SCAN": 2.66}, "the_step_across_that_top_in_r²SCAN+rVV10": {"gas's_move_Å": 8.1, "film's_largest_move_Å": 0.3, "smallest_ring_found_that_the_gas_passes_through": "Hf₂Si₄N₂O₄", "top_above_the_minima_on_its_two_sides,_at_the_relaxations'_settings_eV": [2.63, 2.48]}}}, "notes_on_the_results": {"doubts": ["The gas broke up or bonded to the film in r²SCAN+rVV10's runs at 1 of 35 sites and tops. Those runs are left out. Many starts force it into tight places, so that share isn't a likelihood. Such a reaction could hold it more tightly, or carry it through in another form. A path also has to go round any hop in which it reacts, which can make the barrier far higher.", "In r²SCAN+rVV10 the gas stops in a dip beside cell 2's highest top, and the top beyond that dip wasn't found, so the value is only a lower bound for that path.", "At cell 4's highest top, the gas has taken 0.3 of an electron, so it's partly an ion, which semilocal functionals tend to favour."]}, "run_times": ["r²SCAN+rVV10 relaxation and vibrations of the free gas, in VASP (2 atoms): 443 s on 16 vCPUs (Intel Xeon).", "single points in r²SCAN+rVV10, then rev-vdW-DF2, then r²SCAN, then PBE0-D3(BJ), in VASP, 16 runs (2 to 112 atoms): 156 to 3,978 s each on 16 vCPUs (AMD EPYC, Intel Xeon).", "r²SCAN+rVV10 relaxation of the film alone, in VASP, 8 runs (110 atoms): 228 to 2,511 s each on 16 vCPUs (AMD EPYC, Intel Xeon).", "the search for sites and paths with the learned potential PET-MAD-S 1.6, 5 runs (112 atoms): 3,064 to 7,925 s each on 16 vCPUs (AMD EPYC, Intel Xeon).", "r²SCAN+rVV10 relaxation of the gas at a site, in VASP, 11 runs (112 atoms): 238 to 678 s each on 16 vCPUs (AMD EPYC, Intel Xeon).", "r²SCAN+rVV10 search for the saddle at a top, in VASP, 25 runs (112 atoms): 486 to 2,473 s each on 16 vCPUs (AMD EPYC, Intel Xeon).", "r²SCAN+rVV10 relaxations from both sides of the highest top, in VASP, 5 runs (112 atoms): 1,422 to 3,421 s each on 16 vCPUs (AMD EPYC, Intel Xeon).", "single points in r²SCAN+rVV10, in VASP, 10 runs (110 atoms): 393 to 1,165 s each on 16 vCPUs (AMD EPYC, Intel Xeon).", "r²SCAN+rVV10 vibrations of the gas in the held film, in VASP, 10 runs (112 atoms): 846 to 2,637 s each on 16 vCPUs (AMD EPYC, Intel Xeon)."]}